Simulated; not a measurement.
{"formula": "K3SmDy2S6", "space_group": "C2/m", "property": "relaxed structure and formation energy", "method": {"name": "r²SCAN+rVV10", "program": "our DFT code"}, "notes": ["A learned potential took the relaxation's first steps, and DFT finished it. No distortion of lower symmetry was looked for, except any that an order of spins or orbitals brings, so the crystal may be unstable against one.", "The hull is built from a list of measured and predicted phases of these elements, in the same method. Most of those were relaxed by a learned potential and then loosely by DFT, which in a few left the potential's cell as it was.", "A label such as K1 counts that element's sites, in the structure's order.", "The formation energy is relative to bcc K, rhombohedral Sm, hcp Dy (taken without spin, though weak 5d moments would lower that metal by about 20 meV per atom in r²SCAN with 4f frozen) and orthorhombic S₈.", "Our list of phases has no other structure of this formula, so none was compared.", "Sm and Dy are calculated as trivalent, with their 4f electrons held in the core, so those moments and levels are left out. Their PAW files are pslibrary's, regenerated with an added f projector that was set by agreement with VASP.", "Holding 4f in the core leaves false steps in formation energy from one lanthanide to the next. The energy above the hull mostly cancels these steps. A frozen 4f shell overstates the lanthanides' contraction. In our r²SCAN tests against measured cells, insulators' volumes were typically 2% too large with Pr or Nd and 1 to 2% too small with Dy to Tm, against 0.5% too large with Y, La or Lu. Sm's empty 4f level may really lie below the conduction band, and narrow the gap.", "The gap in r²SCAN+rVV10 is usually too narrow, unless a real 4f level lies inside it."], "values": {"formation_energy_eV_per_atom": -2.195, "energy_above_hull_meV_per_atom": 1, "band_gap_eV": 2.59, "gap_is_direct": false, "least_direct_gap_eV": 2.97, "density_g_per_cm3": 4.21, "volume_Å3_per_atom": 25.79, "magnetic_order_without_4f_moments": "none", "dimensions_of_bonding": 3, "is_polar": false, "nearest_neighbours_Å": {"Dy–S": 2.76, "Sm–S": 2.81, "K–S": 3.14}, "neighbours": {"K1": "6 S (2 at 3.14 and 4 at 3.18 Å) [KS₆ octahedron, angles 79 to 101°]", "K2": "6 S (2 at 3.15 and 4 at 3.18 Å) [KS₆ octahedron, angles 79 to 101°]", "Sm": "6 S at 2.81 Å [SmS₆ octahedron, angles 86 to 94°]", "Dy": "6 S at 2.76 Å [DyS₆ octahedron, angles 86 to 93°]", "S1": "2 Dy at 2.76 Å, 1 Sm at 2.81 Å and 3 K (1 at 3.14 and 2 at 3.18 Å)", "S2": "2 Dy at 2.76 Å, 1 Sm at 2.81 Å and 3 K (1 at 3.15 and 2 at 3.18 Å)"}, "lowest_mixture_of_other_formulas": [{"formula": "KDyS2", "space_group": "R-3m", "share_of_atoms": 0.667, "formation_energy_eV_per_atom": -2.206, "structure_is_from": "the Materials Project"}, {"formula": "KSmS2", "space_group": "R-3m", "share_of_atoms": 0.333, "formation_energy_eV_per_atom": -2.176, "structure_is_from": "the Materials Project"}], "energy_above_that_mixture_meV_per_atom": 1}, "structure": {"cell": {"a": 7.01, "b": 12.143, "c": 7.638, "beta": 107.83}, "sites": [["K", "2a", 0, 0, 0], ["K", "4g", 0, 0.3342, 0], ["Sm", "2d", 0, 0.5, 0.5], ["Dy", "4h", 0, 0.1668, 0.5], ["S", "4i", 0.2297, 0, 0.7054], ["S", "8j", 0.238, 0.3306, 0.7056]], "relaxed_in": "r²SCAN+rVV10", "before_relaxation": {"source": "a calculated one from the Alexandria database", "space_group": "C2/m", "cell": {"a": 7.071, "b": 12.247, "c": 7.744, "beta": 107.72}, "sites": [["K", "2a", 0, 0, 0], ["K", "4g", 0, 0.334, 0], ["Sm", "2d", 0, 0.5, 0.5], ["Dy", "4h", 0, 0.1667, 0.5], ["S", "4i", 0.2289, 0, 0.7028], ["S", "8j", 0.2369, 0.3307, 0.7029]]}}, "notes_on_the_results": {"notes": ["Through its 6 S, Sm shares edges with 6 Dy. Through its 6 S, Dy shares edges with 3 Sm and 3 Dy. That count leaves out K.", "No moments survive from a start with parallel spins.", "The band gap is indirect, from Γ to the zone-boundary point k = (0, 1, 0). The least direct gap lies at a point near k = (0, 0.89, 0). Here k is in the reciprocal axes of the conventional cell."], "on_the_method": {"known_error": "On compounds with a large volume per atom in our tests, it missed measured formation enthalpies by 0.06 eV per atom and volumes by 1.7% on average. Its competing phases and elements may have used any of our builds. Put on one zero, their energies agreed within 0.13 meV per atom in nine of ten, but about one magnetic run in fifty ended in another state."}}, "run_times": {"relaxation_and_ground_state": ["The learned potential PET-OMat, first guess at the structure, which DFT may not use (12 atoms): 10 s on 4 vCPUs (AMD EPYC).", "Our DFT code, r²SCAN+rVV10 single point (12 atoms, 32 k-points, spin-polarised): 36 s on 4 vCPUs (Intel Xeon).", "Our DFT code, r²SCAN+rVV10 single point (12 atoms, 135 k-points): 15 s on 16 vCPUs (Intel Xeon).", "Our DFT code, r²SCAN+rVV10 relaxation (12 atoms, 32 k-points, 5 steps): 4 s on 16 vCPUs (AMD EPYC).", "Our DFT code, r²SCAN+rVV10 single point with band energies, 2 runs (12 atoms, 40 k-points): 7 s (bands at 34 k-points) and 13 s (bands at 77 k-points) on 16 vCPUs (Intel Xeon).", "Our DFT code, r²SCAN+rVV10 single point with band energies (12 atoms, 40 k-points, bands at 18 k-points): 13 s on 4 vCPUs (Intel Xeon).", "Together these used 14 vCPU-minutes."]}}